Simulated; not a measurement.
{"formula": "Ca4P6O19", "space_group": "P-1", "property": "point defect", "of": {"defect": "interstitial O"}, "method": {"name": "r²SCAN supercell at one k-point, searched from several starting structures in PBEsol, corrected for its size, and set against HSE06's band edges", "program": "VASP 6.6.1, with our DFT code for the band edges and the permittivity, and pydefect 0.10.1 for the correction"}, "notes": ["Charges from +2 to −2 were calculated, in a supercell of 116 atoms whose images lie 11.3 Å apart. There, at one mean-value k-point, away from Γ, VASP relaxed 16 defect structures with PBEsol, and then, with r²SCAN, the best at each charge that the defect held. A relaxation stops, often at its first step in the second functional, once it is predicted to gain under 4 meV more in the first or 8 meV in the second, and that gain is counted. One that runs out of steps may have up to 50 meV left. The size correction (after Kumagai and Oba) uses a static permittivity of 6.1 to 10.7 by axis.", "Each charge's spin was chosen at a k-point that splits degenerate levels, and in PBEsol unless another came close there, so a higher one may be the true one. Only its likeliest places were calculated, so a lower one may have been missed. Only the nearest neighbours are listed, so longer bonds may be left out.", "The remaining notes are on the crystal's structure and ground state.", "The gap in r²SCAN is typically 20 to 30% too narrow, by our tests."], "caution": "Some of these results are doubtful; see the notes after them.", "structure": {"cell": {"a": 6.872, "b": 9.173, "c": 12.82, "alpha": 109.59, "beta": 99.91, "gamma": 91.63}, "sites": [["Ca", "2i", 0.0264, 0.1837, 0.1478], ["Ca", "2i", 0.0986, 0.6484, 0.3338], ["Ca", "2i", 0.1878, 0.0094, 0.6348], ["Ca", "2i", 0.3537, 0.8716, 0.1223], ["P", "2i", 0.125, 0.1875, 0.88], ["P", "2i", 0.2049, 0.6307, 0.6212], ["P", "2i", 0.2728, 0.0526, 0.3754], ["P", "2i", 0.2857, 0.4621, 0.0923], ["P", "2i", 0.3733, 0.3314, 0.5833], ["P", "2i", 0.465, 0.759, 0.8496], ["O", "2i", 0.0023, 0.1172, 0.9436], ["O", "2i", 0.0061, 0.7753, 0.2126], ["O", "2i", 0.0496, 0.5941, 0.6795], ["O", "2i", 0.1113, 0.0958, 0.2973], ["O", "2i", 0.1286, 0.4324, 0.1523], ["O", "2i", 0.1601, 0.7245, 0.5462], ["O", "2i", 0.1792, 0.9681, 0.4417], ["O", "2i", 0.2197, 0.2677, 0.6307], ["O", "2i", 0.2404, 0.35, 0.9652], ["O", "2i", 0.2891, 0.0892, 0.8369], ["O", "2i", 0.2887, 0.477, 0.5504], ["O", "2i", 0.3066, 0.8138, 0.9163], ["O", "2i", 0.3355, 0.6204, 0.0943], ["O", "2i", 0.3502, 0.1336, 0.1202], ["O", "2i", 0.3892, 0.2156, 0.4635], ["O", "2i", 0.3902, 0.7255, 0.7181], ["O", "2i", 0.4241, 0.6185, 0.3492], ["O", "2i", 0.4378, 0.9725, 0.3201], ["O", "2i", 0.4901, 0.4047, 0.1422]], "relaxed_in": "r²SCAN", "starting_structure": "a calculated one from the Materials Project"}, "values": {"stable_charges": null, "transition_levels": null, "formation_energy_with_fermi_level_at_valence_band_top_eV": null, "formation_energy_with_fermi_level_in_mid_gap_eV": null}, "ground_state": {"method": "r²SCAN", "program": "our DFT code", "energy_above_hull_meV_per_atom": 1, "magnetic_order": "none"}, "notes_on_the_results": {"notes": ["The band edges are HSE06's, by our DFT code, 7.4 eV apart. Aligned by the mean electrostatic potential, HSE06's valence-band top lies 0.83 eV below r²SCAN's, and its conduction-band bottom 0.35 eV above r²SCAN's, whose gap is 6.26 eV with the supercell's settings. Unless it is said below, a deep level stays put while those edges move, so its depth changes by that edge's shift.", "The defect's levels aren't settled, since at a charge of −1 and −2 a run didn't finish or didn't settle.", "The study goes on without counting those runs of the defect, so none of the numbers below is settled. As the Fermi level rises through the gap, the defect's charge goes from +2 to +1, then 0, then −1, then −2. (+2/+1) lies 0.28 eV above the valence-band top and 7.16 eV below the conduction-band bottom. (+1/0) lies 1.48 eV above the valence-band top and 5.96 eV below the conduction-band bottom. (0/−1) lies 2.15 eV above the valence-band top and 5.28 eV below the conduction-band bottom. (−1/−2) lies 3.15 eV above the valence-band top and 4.29 eV below the conduction-band bottom.", "At a charge of −2, it has 1 P at 1.48 Å, and 2 O atoms have moved 1.0 to 1.2 Å away from it. At a charge of −1, with one unpaired electron and 85% of the atoms' spin on two O, it has 1 P at 1.52 Å, and 3 O atoms have moved 0.8 to 1.1 Å away from it. At a charge of 0, it has 1 O at 1.59 Å and 1 P at 1.70 Å. At a charge of +1, with one unpaired electron and 62% of the atoms' spin on one O, it has 1 O at 1.41 Å. At a charge of +2, it has 2 O at 1.43 to 1.54 Å.", "Formation energy, not settled: 1.31 eV with the Fermi level in mid-gap (1.69 eV at the valence-band top and −6.12 eV at the conduction-band bottom), under the conditions of growth that favour the defect most, with a chemical potential, counted from the element at 0 K, of −1.10 eV for O, in equilibrium with O₂ gas at 1000 K and 1 bar. Under the conditions that favour it least, it costs 2.09 eV more. Where the energy is below zero, the defect would form until it had moved the Fermi level.", "At a charge of −1 the defect can capture an electron from the conduction-band bottom, which frees 4.29 eV. Its luminescence isn't settled, since its levels aren't, so these numbers are only for information. The atoms then move, by 8.2 amu^½ Å in mass-weighted distance, and give 1.96 eV to phonons, so the emission peaks at 2.33 eV. Of that relaxation, 0.49 eV is the correction for the cell's size, mostly for the ions' polarisation beyond it. The motion and its forces are only those within the cell. By the forces that set off that motion, the phonons' mean energy is 92 meV, and so the Huang–Rhys factor is 21. That makes the band 1.00 eV wide at half its height in the cold, and 1.03 eV at 300 K. The two states' parabolas cross 0.69 eV up, which is the classical barrier to capture without light. Any error in HSE06's gap passes into these energies.", "At a charge of −1 and −2 at least one starting structure didn't settle, or rearranged the whole cell, and is left out. That near the valence-band top, and at so high a charge, (+2/+1) may not lie in the gap at all, given the error of the correction for the cell's size."], "on_the_method": {"known_error": "This sort of defect wasn't checked systematically, but donors' levels deeper than 0.1 eV were 0.4 eV from measured ones on average, and anion vacancies' 0.6 eV; formation energies were 0.5 eV off for Schottky and Frenkel pairs, nearly all in halides, and a like calculation of neutral oxygen vacancies was 0.8 eV off."}}, "run_times": {"this_property": ["Our DFT code, r²SCAN single point (58 atoms, 18 k-points): 13 s on 16 vCPUs (AMD EPYC).", "Our DFT code, HSE06 single point with band energies (58 atoms, 12 k-points, bands at 1 k-point): 4.4 min on 32 vCPUs (AMD EPYC).", "Our DFT code, r²SCAN single point with band energies (58 atoms, 36 k-points, bands at 4 k-points): 26 s on 16 vCPUs (AMD EPYC).", "Our DFT code, r²SCAN DFPT Γ-point phonons, permittivity and Born charges with their ground state (58 atoms, 18 k-points, further k-points of its own for the field's response): 5.6 min on 16 vCPUs (AMD EPYC).", "pydefect, finite-size charge corrections, 15 runs: 2 to 3 s each on 4 vCPUs (AMD EPYC), summing to 33 s.", "Its runs, timed or not, include those on the perfect crystal, and any on an element, but not those behind its hull of competing phases."]}}